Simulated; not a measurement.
{"reaction": "CHCl3 → CCl3 + H", "what": "Loss of H from trichloromethane as a radical, in the gas", "about": "Each species is calculated as one uncharged molecule in vacuum, in its lowest form found, whatever its form in a real solid, liquid or vapour. Molecules are chosen to fill series, and some have never been made.", "series": ["Loss of H from MHCl3 as a radical, in the gas", "Loss of X from CCl3X as a radical, in the gas", "Loss of H from CHZ3 as a radical, in the gas", "Loss of H from CHₙCl₄₋ₙ as a radical, in the gas"], "method": {"program": "The DFT code, in Gaussian basis sets, with all electrons and scalar relativity (X2C).", "structures": "Shapes, conformers and spins were searched with the learned potential OrbMol-v2. The lowest few of each spin were then relaxed in PBE0-D3(BJ), which also gave the harmonic vibrations. That used x2c-TZVPPall on C and H, and the energies' basis on other atoms.", "energies": "Single points on those structures, each with a search for lower electronic states, in x2c-TZVPPall (quadruple zeta from K on) with added diffuse functions, and with no counterpoise correction. Open shells are unrestricted, and so is a singlet where that lowers it. Each species has the spin that is lowest in ωB97M-V, which is the main method. ωB97M(2) is a double hybrid.", "CCSD(T)": "On restricted Hartree–Fock orbitals, in x2c-TZVPPall, plus MP2's change on going to x2c-QZVPPall with added diffuse functions. Hf to Hg instead have cc-pwCVTZ-PP and cc-pwCVQZ-PP, with core potentials. The valence is correlated, with any shells just under it, and the rest is frozen. It isn't extrapolated to a complete basis.", "thermal_terms": "An ideal gas at 1 bar, of rigid rotors with PBE0-D3(BJ)'s unscaled harmonic vibrations. The entropy of modes under about 100 cm⁻¹ is damped by Grimme's formula. Only one conformer counts, so entropies and free energies of floppy molecules are rough. All the methods share these terms, and the spin–orbit shift.", "charges_and_bond_orders": "Intrinsic charges and spin populations come from the DFT code's own form of intrinsic atomic orbitals, and bond orders are Wiberg–Mayer indices in similar orbitals.", "spin_orbit_coupling": "Only degenerate radicals' first-order lowering is counted, from their PBE0 orbitals, or for a free atom from the DFT code's built-in PBE atom."}, "check_against_measurements": "On 36 measured main-group bond enthalpies (nearly all to H, halogens or alkyls, and none of them to Ga or In), ωB97M-V is off by a mean of 10 kJ/mol (3.1%), and passes the marks that were set beforehand. Its changes between like molecules are 18% off, and 40 of the 40 clear ones have the right sign. The other methods' mean errors are PBE0-D3(BJ) 4.7% on 39, r²SCAN-D4 5.4% on 39, ωB97M(2) 3.3%, CCSD(T) 3.3% on 38. Cases that the two ωB97M functionals were probably fitted to don't count for those.", "check_of_the_search": "Of 139 random reactions that were searched again, with 2.5 times the effort and other random starts, 0 of 263 species and 2 of 32 saddles came out over 4 kJ/mol lower. The largest fall in a barrier was 41 kJ/mol (13%). The reaction enthalpies moved by a mean of 0.1 kJ/mol (0.04%). That leaves out 1 whose repeat hadn't ended.", "products_less_reactants": {"enthalpy_at_298_K_kJ_per_mol": {"ωB97M-V": 389.9, "PBE0-D3(BJ)": 369.3, "r²SCAN-D4": 364.1, "ωB97M(2)": 391.5, "CCSD(T)": 391.7}, "agreement": "The 5 values agree on its sign. They span 28 kJ/mol, or 7% of ωB97M-V's.", "its_parts_kJ_per_mol": {"ωB97M-V electronic energy": 417.0, "spin–orbit shift": 0.0, "PBE0-D3(BJ) zero-point energy": -33.4, "heating to 298 K": 6.3}, "PBE0-D3(BJ)_entropy_at_298_K_J_per_mol_K": 121, "ωB97M-V_Gibbs_energy_at_1_bar_kJ_per_mol": {"298 K": 354, "500 K": 328, "700 K": 302}, "D3(BJ)_dispersion's_part_of_PBE0's_value_kJ_per_mol": 1.6}, "the_broken_bond_in_PBE0-D3(BJ)": {"ligand": "H", "distances_Å": {"C–H": 1.084}, "bond_order": 0.9, "relaxed_force_constant_N_per_m": 553, "ligand's_intrinsic_charge_e": 0.24, "ligand's_Bader_charge_e": 0.13, "electronic_energy_to_part_the_unrelaxed_fragments_kJ_per_mol": 419, "their_relaxation_afterwards_kJ_per_mol": {"the rest": -23, "the ligand": 0}}, "ceilings_on_the_rate": {"method": "A rough ceiling, as no path was searched: the equilibrium constant, times the rate at which the two products would rejoin if every collision of hard spheres 5 Å across did so, and at most kT/h. A barrier to rejoining, a change of spin or the need to line up makes the real rate lower, perhaps by powers of ten. It's the forward rate alone, in the high-pressure limit, so a small molecule at a reactor's pressure can be far slower, and a surface far faster. The rates aren't checked against measurements, and an error of 10 kJ/mol changes one 8-fold at 300 °C. The methods share their entropies, whose error can be tenfold too, and isn't in the spread.", "200 °C": {"log10_of_the_rate_per_s": {"ωB97M-V": -26.1, "PBE0-D3(BJ)": -23.8, "r²SCAN-D4": -23.2, "ωB97M(2)": -26.2, "CCSD(T)": -26.3}, "spread_across_methods_in_powers_of_ten": 3.0, "in_ωB97M-V": {"set_by": "the products' parting", "ΔH_kJ_per_mol": 393, "log10_of_the_prefactor_of_exp(−ΔH/RT)_per_s": 17.3}}, "300 °C": {"log10_of_the_rate_per_s": {"ωB97M-V": -18.5, "PBE0-D3(BJ)": -16.7, "r²SCAN-D4": -16.2, "ωB97M(2)": -18.7, "CCSD(T)": -18.7}, "spread_across_methods_in_powers_of_ten": 2.5, "in_ωB97M-V": {"set_by": "the products' parting", "ΔH_kJ_per_mol": 394, "log10_of_the_prefactor_of_exp(−ΔH/RT)_per_s": 17.4}}, "400 °C": {"log10_of_the_rate_per_s": {"ωB97M-V": -13.2, "PBE0-D3(BJ)": -11.6, "r²SCAN-D4": -11.2, "ωB97M(2)": -13.3, "CCSD(T)": -13.4}, "spread_across_methods_in_powers_of_ten": 2.1, "in_ωB97M-V": {"set_by": "the products' parting", "ΔH_kJ_per_mol": 395, "log10_of_the_prefactor_of_exp(−ΔH/RT)_per_s": 17.5}}}, "species": [{"species": "CHCl3", "name": "trichloromethane", "formula": "CHCl3", "spin": "singlet", "starts_relaxed": {"by the learned potential": 16, "by DFT, until clearly higher": 3}, "in_PBE0-D3(BJ)": {"bonds_to_the_centre": [{"ligand": "H", "count": 1, "distances_Å": {"C–H": 1.084}, "bond_order": 0.9, "relaxed_force_constant_N_per_m": 553, "ligand's_intrinsic_charge_e": 0.24}, {"ligand": "Cl", "count": 3, "distances_Å": {"C–Cl": 1.759}, "bond_order": 1.0, "relaxed_force_constant_N_per_m": 286, "ligand's_intrinsic_charge_e": -0.03}], "angles_degrees": {"Cl–C–Cl": [111], "Cl–C–H": [108]}, "centre's_charge_e": {"intrinsic": -0.15, "Bader": 0.4}, "dipole_moment_D": 1.05, "highest_filled_level_eV": -8.89, "orbital_gap_eV": 7.85, "zero_point_energy_kJ_per_mol": 52.5, "entropy_at_298_K_J_per_mol_K": 296, "strongest_harmonic_infrared_bands_[cm⁻¹,km/mol]": [[684, 3], [778, 306], [1235, 39], [3179, 2]], "atoms_Å": "C 0.000 0.000 0.000; H 0.800 -0.578 -0.449; Cl 0.536 1.673 0.098; Cl -0.307 -0.663 1.600; Cl -1.416 -0.153 -1.033"}}, {"species": "CCl3", "name": "carbon trichloride", "formula": "CCl3", "spin": "doublet", "⟨S²⟩_in_ωB97M-V": 0.754, "starts_relaxed": {"by the learned potential": 16, "by DFT, until clearly higher": 3}, "in_PBE0-D3(BJ)": {"bonds_to_the_centre": [{"ligand": "Cl", "count": 3, "distances_Å": {"C–Cl": 1.7}, "bond_order": 1.13, "relaxed_force_constant_N_per_m": 348, "ligand's_intrinsic_charge_e": 0.06}], "angles_degrees": {"Cl–C–Cl": [117]}, "centre's_charge_e": {"intrinsic": -0.17, "Bader": 0.38}, "centre's_intrinsic_spin_population": 0.76, "dipole_moment_D": 0.09, "highest_filled_level_eV": -6.47, "orbital_gap_eV": 3.98, "zero_point_energy_kJ_per_mol": 19.1, "entropy_at_298_K_J_per_mol_K": 302, "strongest_harmonic_infrared_bands_[cm⁻¹,km/mol]": [[922, 336]], "atoms_Å": "C 0.000 0.000 0.000; Cl -1.541 -0.713 0.072; Cl 0.753 0.385 1.475; Cl 0.338 0.998 -1.334"}}, {"species": "H", "name": "hydrogen atom", "formula": "H", "smiles": "[H]", "spin": "doublet", "⟨S²⟩_in_ωB97M-V": 0.75}], "run_times": ["search over shapes, conformers and spins, with the learned potential OrbMol-v2, 2 runs (4 to 5 atoms): 14 to 31 s each on 4 vCPUs (AMD EPYC).", "PBE0-D3(BJ) relaxations and vibrations, in the DFT code, 3 runs (1 to 5 atoms): 4 to 98 s each on 4 vCPUs (AMD EPYC, Intel Xeon).", "single points in four functionals, with PBE0's charges and bond orders, in the DFT code, 3 runs (1 to 5 atoms): 7 to 41 s each on 4 vCPUs (AMD EPYC, Intel Xeon).", "CCSD(T) in a triple-zeta basis, and MP2 in a quadruple-zeta one, in the DFT code, 2 runs (4 to 5 atoms): 15 to 29 s each on 8 vCPUs (AMD EPYC).", "CCSD(T) in a triple-zeta basis, and MP2 in a quadruple-zeta one, in the DFT code (1 atoms): 2 s on 4 vCPUs (AMD EPYC).", "PBE0-D3(BJ) single points of the two unrelaxed fragments, in the DFT code (4 atoms): 7 s on 4 vCPUs (AMD EPYC)."]}